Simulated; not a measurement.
{"formula": "Cd2Si2AsP3", "space_group": "C2", "property": "point defect", "of": {"defect": "Li on Cd's site"}, "method": {"name": "DD-RSH-CAM supercell at one k-point, with the atoms held where r²SCAN left them after a search in PBEsol, and corrected for its size", "program": "VASP 6.6.1, with our DFT code for the band gap and the permittivities, and pydefect 0.10.1 for the correction", "known_error": "Four deep acceptors' levels were 0.4 to 1.2 eV deeper than measured."}, "notes": ["Charges from +1 to −1 were calculated, in a supercell of 48 atoms whose images lie 10.5 Å apart. There, at one mean-value k-point, away from Γ, VASP relaxed ten defect structures with PBEsol, and then, with r²SCAN, the best at each charge that the defect held. A relaxation stops, often at its first step in the second functional, once it is predicted to gain under 4 meV more in the first or 8 meV in the second, and that gain is counted. One that runs out of steps may have up to 50 meV left. The size correction (after Kumagai and Oba) uses a static permittivity of 12.1 to 12.8 by axis.", "Only the nearest neighbours are listed, so longer bonds may be left out.", "A shallow level's depth isn't the hybrid's own, since the model takes its mass and permittivity from the study in r²SCAN.", "The remaining notes are on the crystal's structure and ground state.", "The gap in r²SCAN is typically 20 to 30% too narrow, by our tests."], "caution": "Some of these results are doubtful; see the notes after them.", "values": {"host_band_gap_eV": 1.93, "stable_charges": [0, -1], "transition_levels": [{"charges": "0/-1", "above_valence_band_eV": 0.03, "below_conduction_band_eV": 1.91, "kind": "shallow acceptor"}]}, "structure": {"cell": {"a": 12.007, "b": 5.73, "c": 5.77, "beta": 118.15}, "sites": [["Cd", "4c", 0.1289, 0, 0.8713], ["Si", "4c", 0.1271, 0.4871, 0.3822], ["As", "2a", 0, 0.7016, 0], ["P", "2b", 0, 0.2861, 0.5], ["P", "4c", 0.2497, 0.2394, 0.2969]], "relaxed_in": "r²SCAN", "starting_structure": "a calculated one from the Open Quantum Materials Database"}, "ground_state": {"method": "r²SCAN", "program": "our DFT code", "energy_above_hull_meV_per_atom": 3, "magnetic_order": "none"}, "notes_on_the_results": {"notes": ["VASP then ran DD-RSH-CAM on two of the defect's structures and on the perfect cell, with the atoms held. Those are the states that were stable in r²SCAN or might become so, and the hybrid hasn't tested any other charge. The valence-band top is the perfect cell's highest level, moved by r²SCAN's step from its k-point to the true top, and the gap of 1.9 eV is DD-RSH-CAM's by our DFT code. DD-RSH-CAM's share of exact exchange falls from 100% at short range to 10% at long range, which is the inverse of the crystal's electronic permittivity, and is half way between at 0.4 Å.", "As the Fermi level rises through the gap, the defect's charge goes from 0 to −1. (0/−1) is shallow: no deeper state of its hole was found, and a hydrogen-like model with a calculated band mass of 0.32 free-electron masses binds it by roughly 0.028 eV. No positive state was found to be stable in the gap.", "Counting from the valence-band top, the study from r²SCAN's energies, in HSE06's gap of 1.9 eV, has (0/−1) shallow, about 0.028 eV from the valence-band top by a hydrogen-like model.", "At a charge of −1, it has 3 P at 2.46 to 2.49 Å and 1 As at 2.54 Å, where Cd had 3 P at 2.57 Å and 1 As at 2.64 Å.", "In DD-RSH-CAM some of the charge is in a band at a charge of 0, so that state is left out.", "These further numbers aren't settled. A state at a charge of 0 isn't counted, since some of the charge is in a band. If it is counted, then by DD-RSH-CAM's own states, at 0 and −1, (0/−1) lies 0.13 eV above the valence-band top. The energy of so spread a hole depends on the cell. At its one k-point, the perfect crystal's highest filled level lies 0.23 eV below the valence-band top, and the hole gains up to 0.18 eV by exchange with itself."]}, "run_times": {"this_property": ["Our DFT code, r²SCAN DFPT permittivity and Born charges with their ground state (8 atoms, 96 k-points, further k-points of its own for the field's response): 41 s on 16 vCPUs (AMD EPYC).", "Our DFT code, RPA@r²SCAN dielectric matrix at one q-point with its ground state (8 atoms, 4 k-points, 730 empty bands, 150 eV screening cutoff): 14 s on 16 vCPUs (AMD EPYC).", "Our DFT code, DD-RSH-CAM single point (8 atoms, 60 k-points): 2.6 min on 16 vCPUs (AMD EPYC).", "Our DFT code, DD-RSH-CAM's screened stand-in single point with band energies (8 atoms, 60 k-points, bands at 5 k-points): 87 s on 16 vCPUs (AMD EPYC).", "Our DFT code, r²SCAN single point (8 atoms, 60 k-points): 8 s on 4 vCPUs (AMD EPYC).", "Our DFT code, HSE06 single point with band energies (8 atoms, 60 k-points, bands at 5 k-points): 96 s on 16 vCPUs (AMD EPYC).", "Our DFT code, r²SCAN single point with band energies (8 atoms, 5×5×5 k-mesh, bands at 4 k-points): 11 s on 4 vCPUs (AMD EPYC).", "Our DFT code, r²SCAN DFPT Γ-point phonons, permittivity and Born charges with their ground state (8 atoms, 96 k-points, further k-points of its own for the field's response): 45 s on 16 vCPUs (AMD EPYC).", "pydefect, finite-size charge corrections, 10 runs: 1 to 2 s each on 4 vCPUs, summing to 19 s.", "Its runs, timed or not, include those on the perfect crystal, and the semilocal search for the defect's structures."]}}